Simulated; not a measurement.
{"material": "amorphous Si₈₄Al₁₆ oxide", "family": "silicate glasses and oxynitrides", "design": {"base": "Si", "second": "Al", "second_percent": 16, "third": null, "third_percent": 0, "fourth": null, "fourth_percent": 0, "nitrogen": 0}, "nominal_atomic_percent": {"Al": 5.48, "O": 65.75, "Si": 28.77}, "method": "One cell of this glass, which learned potentials quenched from the melt and DFT then relaxed. One cell's values scatter about the glass's. Springs kept the hot anions from pairing. So fast a quench leaves more disorder than a real glass has, and the composition may really crystallise or unmix. VASP then calculated the cells in r²SCAN+rVV10 at one k-point, without spin. A cell counts as relaxed if no force is over 0.15 eV/Å. A learned potential proposes how the ions follow a strain or a field, and directions in which it slides are pinned. That can leave one cell's modulus a fifth too high. The moduli are Voigt's averages, an upper bound. Neighbours are counted within 1.32 times the cation's usual distance to its three nearest anions, and their means are over the cations. The mean bond length averages each kind of bond's median. The formation energy is from the elements' crystals and molecules, whose runs had their own cutoff and k-meshes, with no correction. The electrons' responses are plain r²SCAN's. The spectrum is of independent electrons on a finer mesh, with the empty bands raised by HSE06's shift. Tauc's line is fitted where α is 30,000 to 200,000 per cm, and no gap is given where it ends well below the cells' lowest transitions. The index is at 633 nm, from ε∞ in a finite field, with that spectrum's dispersion.", "check_against_measurements": {"summary": "Against measurements on dense films and bulk glasses of oxides and oxynitrides, this method's mean error, and its root-mean-square error in a change, were: density 1% low and 5% (45 cases); Young's modulus 18% low and 21% (29 cases); index 1% high and 3% (34 cases); dielectric constant κ 3% low and 37% (76 cases); Tauc gap 13% low and 23% (31 cases, and 1 with no value). Over amorphous materials of all sorts, they were 1% high and 2% for 50 bond lengths, and 1% high and 13% for 53 coordination numbers. No formation energy or thermal conductivity was compared.", "properties": {"density": {"bar": "met", "least_change_taken_as_resolved": "12%"}, "Young's modulus": {"bar": "missed, with an error in a change of 21% (23% among films), against a bar of 11% and 64% for predicting no change", "least_change_taken_as_resolved": "26%"}, "refractive index": {"bar": "missed, with an error in a change of 4.1% among films, against a bar of 3.5% and 19% for predicting no change", "least_change_taken_as_resolved": "7%"}, "dielectric constant κ": {"bar": "missed, with an error in a change of 37% (45% among films), against a bar of 15% and 90% for predicting no change", "least_change_taken_as_resolved": "45%"}, "Tauc gap": {"bar": "missed, with an error in a change of 23%, against a bar of 9% and 39% for predicting no change", "least_change_taken_as_resolved": "26%"}, "mean bond length": {"bar": "missed, with an error in a change of 2.7% among films, against a bar of 2% and 22% for predicting no change", "least_change_taken_as_resolved": "4%"}, "mean coordination number": {"bar": "missed, with an error in a change of 13% (15% among films), against a bar of 10% and 69% for predicting no change", "least_change_taken_as_resolved": "17%"}}}, "atoms_in_the_cell": {"Al": 6, "O": 67, "Si": 29}, "density_g_per_cm3": 2.346, "youngs_modulus_gpa": 67.082, "mean_coordination": 4.029, "mean_bond_length_angstrom": 1.643, "formation_energy_ev_per_atom": -2.986, "static_dielectric_constant": 4.341, "refractive_index": 1.495, "tauc_gap_ev": 7.077, "bulk_modulus_gpa": 34.581, "shear_modulus_gpa": 28.505, "electronic_dielectric_constant": 2.212, "hse06_gap_between_levels_at_gamma_ev": 6.002, "failures": [], "structure_from_the_learned_potential": {"cubic_cell_side_angstrom": 11.38, "positions_angstrom": {"Al": [[3.091, 8.69, 2.623], [5.843, 10.218, 1.391], [4.794, 10.642, 10.107], [1.031, 3.083, 1.007], [6.771, 8.147, 11.187], [9.315, 0.069, 10.66]], "O": [[11.168, 0.516, 6.886], [10.954, 0.24, 11.377], [3.505, 9.988, 9.188], [8.877, 9.814, 10.823], [1.497, 1.592, 4.3], [5.618, 0.434, 9.18], [4.269, 6.102, 4.462], [1.276, 10.529, 5.148], [4.278, 11.37, 0.339], [1.262, 9.372, 10.38], [1.273, 9.886, 7.737], [10.961, 8.738, 3.435], [11.148, 6.118, 7.286], [2.536, 8.066, 4.164], [8.871, 7.195, 2.75], [1.425, 4.688, 0.773], [0.271, 2.634, 10.771], [5.866, 3.673, 3.24], [1.5, 7.301, 0.626], [8.964, 1.924, 6.746], [7.124, 8.832, 1.515], [4.157, 2.268, 10.39], [5.875, 9.664, 11.038], [4.358, 2.352, 1.609], [1.783, 9.904, 2.462], [1.988, 5.884, 5.655], [8.114, 1.139, 11.324], [5.583, 10.141, 5.179], [11.111, 6.326, 2.105], [10.342, 2.322, 4.578], [6.827, 3.275, 0.816], [6.143, 0.014, 2.72], [9.08, 3.434, 10.55], [9.553, 4.454, 6.006], [11.055, 0.029, 3.302], [1.229, 7.008, 9.348], [8.977, 7.124, 6.433], [9.606, 8.723, 8.495], [4.701, 2.563, 7.91], [11.066, 4.931, 9.634], [3.771, 7.342, 1.776], [3.065, 3.559, 6.142], [6.255, 4.889, 5.588], [4.631, 9.565, 2.649], [9.497, 0.408, 8.946], [4.698, 4.885, 1.303], [10.573, 7.795, 10.783], [8.003, 7.507, 10.195], [2.064, 1.57, 0.523], [6.273, 6.622, 2.537], [3.653, 0.09, 4.013], [7.761, 9.367, 6.577], [2.05, 5.764, 3.007], [6.7, 2.779, 9.663], [7.288, 8.593, 4.114], [3.123, 0.991, 6.339], [10.708, 2.661, 8.431], [1.581, 0.416, 9.563], [4.223, 5.76, 7.05], [5.627, 6.903, 11.367], [10.654, 6.419, 4.64], [10.453, 9.412, 6.206], [7.801, 2.967, 4.72], [0.101, 2.487, 2.272], [1.903, 4.854, 8.097], [5.861, 7.564, 6.058], [5.291, 2.356, 5.4]], "Si": [[7.375, 7.775, 2.744], [5.49, 3.548, 1.701], [2.438, 0.483, 4.968], [5.052, 6.465, 1.402], [0.812, 1.018, 10.827], [0.634, 5.73, 8.583], [0.016, 1.62, 3.598], [10.04, 1.318, 7.782], [1.247, 6.026, 1.626], [2.797, 5.023, 6.768], [6.602, 8.905, 5.528], [5.342, 1.995, 9.267], [10.085, 5.981, 6.085], [2.689, 6.48, 4.308], [10.507, 3.449, 9.816], [9.272, 8.461, 10.072], [10.396, 7.192, 3.245], [4.069, 2.343, 6.464], [9.184, 2.948, 5.511], [5.202, 6.111, 5.79], [0.525, 10.032, 3.415], [5.082, 10.741, 3.747], [1.943, 10.216, 9.185], [0.79, 7.853, 10.66], [9.175, 8.652, 6.956], [0.287, 10.399, 6.583], [7.682, 2.634, 10.964], [6.285, 3.484, 4.754], [3.774, 1.519, 0.38]]}}, "structure_relaxed_by_dft": {"cubic_cell_side_angstrom": 11.318, "positions_angstrom": {"Al": [[3.079, 8.666, 2.571], [5.827, 10.197, 1.334], [4.808, 10.587, 9.997], [1.052, 3.063, 0.993], [6.751, 8.101, 11.088], [9.23, 0.037, 10.604]], "O": [[11.096, 0.502, 6.837], [10.865, 0.23, 11.307], [3.506, 9.926, 9.11], [8.827, 9.709, 10.783], [1.49, 1.6, 4.233], [5.576, 0.476, 9.07], [4.269, 6.146, 4.505], [1.275, 10.481, 5.082], [4.308, 11.287, 0.332], [1.263, 9.323, 10.318], [1.282, 9.81, 7.663], [10.929, 8.67, 3.368], [11.073, 6.101, 7.274], [2.518, 8.08, 4.126], [8.833, 7.145, 2.707], [1.517, 4.652, 0.78], [0.291, 2.614, 10.706], [5.747, 3.719, 3.268], [1.512, 7.281, 0.663], [8.87, 1.893, 6.702], [7.069, 8.771, 1.495], [4.112, 2.253, 10.362], [5.912, 9.637, 10.915], [4.315, 2.311, 1.649], [1.784, 9.882, 2.384], [1.983, 5.931, 5.682], [8.0, 1.081, 11.261], [5.557, 10.099, 5.143], [11.07, 6.226, 2.091], [10.283, 2.312, 4.559], [6.787, 3.229, 0.88], [6.146, 0.035, 2.683], [9.03, 3.374, 10.545], [9.491, 4.423, 6.0], [10.974, 0.031, 3.263], [1.265, 6.943, 9.319], [8.9, 7.081, 6.399], [9.589, 8.674, 8.444], [4.607, 2.633, 7.891], [10.981, 4.904, 9.611], [3.757, 7.287, 1.782], [3.046, 3.575, 6.044], [6.228, 4.879, 5.616], [4.616, 9.537, 2.602], [9.413, 0.382, 8.897], [4.649, 4.835, 1.23], [10.535, 7.713, 10.733], [7.976, 7.406, 10.116], [2.047, 1.514, 0.539], [6.257, 6.525, 2.46], [3.653, 0.127, 3.972], [7.743, 9.362, 6.533], [2.061, 5.732, 3.047], [6.638, 2.809, 9.642], [7.203, 8.464, 4.107], [3.08, 1.0, 6.311], [10.624, 2.635, 8.386], [1.569, 0.413, 9.485], [4.195, 5.722, 7.09], [5.563, 6.894, 11.247], [10.601, 6.386, 4.623], [10.412, 9.332, 6.131], [7.751, 2.975, 4.655], [0.065, 2.494, 2.227], [1.86, 4.764, 8.062], [5.835, 7.558, 6.14], [5.28, 2.332, 5.407]], "Si": [[7.329, 7.7, 2.71], [5.429, 3.525, 1.725], [2.427, 0.499, 4.918], [5.017, 6.412, 1.342], [0.802, 0.99, 10.764], [0.624, 5.682, 8.558], [11.315, 1.623, 3.553], [9.957, 1.29, 7.731], [1.29, 5.979, 1.642], [2.771, 5.002, 6.754], [6.565, 8.867, 5.52], [5.284, 2.033, 9.216], [10.022, 5.947, 6.063], [2.687, 6.499, 4.326], [10.437, 3.414, 9.777], [9.241, 8.371, 10.012], [10.355, 7.127, 3.209], [4.025, 2.354, 6.431], [9.116, 2.929, 5.479], [5.183, 6.104, 5.848], [0.527, 9.984, 3.349], [5.076, 10.705, 3.705], [1.943, 10.152, 9.109], [0.814, 7.801, 10.618], [9.138, 8.608, 6.909], [0.296, 10.332, 6.514], [7.614, 2.602, 10.939], [6.238, 3.489, 4.756], [3.751, 1.484, 0.408]]}}, "run_times": ["melt and quench on the learned potential PET-MAD-S 1.6 (with VASP's single points, to correct its pressure), 3 runs (97 to 102 atoms): 5,120 to 5,776 s each on 4 vCPUs (AMD EPYC).", "r²SCAN+rVV10 relaxation in VASP, 6 runs (97 to 102 atoms): 259 to 537 s each on 16 vCPUs (AMD EPYC).", "r²SCAN response to a field in VASP, 4 runs (97 to 102 atoms): 745 to 1,587 s each on 16 vCPUs (AMD EPYC, Intel Xeon).", "r²SCAN+rVV10 force constants in VASP, 4 runs (97 to 102 atoms): 397 to 521 s each on 16 vCPUs (AMD EPYC).", "r²SCAN+rVV10 elastic constants in VASP, 6 runs (97 to 102 atoms): 585 to 1,030 s each on 16 vCPUs (AMD EPYC, Intel Xeon).", "HSE06 levels in VASP, 4 runs (97 to 102 atoms): 81 to 176 s each on 16 vCPUs (AMD EPYC, Intel Xeon).", "r²SCAN optical spectrum in VASP, 4 runs (97 to 102 atoms): 371 to 447 s each on 16 vCPUs (AMD EPYC, Intel Xeon).", "melt and quench on the learned potential PET-MAD-S 1.6, 3 runs (102 atoms): 3,906 to 7,763 s each on 4 vCPUs (AMD EPYC, Intel Xeon).", "r²SCAN response to a field in VASP (again, by damped steps, as the Born charges had missed their sum rule), 3 runs (97 to 102 atoms): 1,373 to 1,522 s each on 16 vCPUs (AMD EPYC)."]}